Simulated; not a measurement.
{"subject": "Diffusion of one Al adatom at an A step (with a square microfacet), with W in every second site of its edge, of Al(111)", "series": ["Al adatoms at an A step (with a square microfacet) of Al(111), with a solute in its edge, in which the solute changes"], "substrate": "The cell has Al₇₈W₂ and one adatom, in 11.35 × 11.70 Å at 90°, and is 24.9 Å high. It was cut from the fcc crystal (a = 4.014 Å in PBEsol), with close-packed rows along x, and its lowest 40 atoms are held. The slab is the vicinal (3 2 2) face, whose straight steps have no kinks and lie only four or five rows apart. The added element's arrangement is a chosen model, and wasn't compared with others, such as mixed, clustered or misfitted ones. The clean slab was relaxed in each semilocal method, also from one random shake, which found nothing lower by over 0.02 eV. No other reconstruction was tried, whatever the real face does.", "method": {"PBEsol": "Plane-wave PAW in the DFT code, with a cutoff of 420 eV (the middle of a smooth one), 3 × 3 k-points centred on Γ, Gaussian smearing of 0.15 eV extrapolated to zero, and a dipole correction. Sites and saddles were run without spin, unless a test of each found a lower magnetic state. Each site and saddle is converged to 0.03 eV/Å on DFT's own forces, and each saddle's DFT curvature along its path is negative or nearly zero, unless a doubt says otherwise. Forces had an SCF tolerance of 1e-6 eV an atom, which is looser than the default. Each energy had the default, and the program's search for lower electronic states. In a magnetic slab that search keeps the order of the slab's moments.", "r²SCAN+rVV10": "Converged in the same way at its own lattice constant (-0.6%), with a cutoff of 450 eV. PBEsol's points didn't give its barriers, so it had a search of its own, from those paths.", "RPBE": "Converged in the same way at its own lattice constant (+1.3%), with a cutoff of 420 eV. Its points began at PBEsol's, and it had no search of its own for other sites or paths.", "search": "The learned potential PET-MAD-S v1.6.0 and then PET-OMAD-S v1.0.0, corrected to this case's 65 PBEsol points, proposed the structures. From 22 unlike places it found 9 sites and traced 15 paths between sites, and 4 exchanges with one surface atom, of which DFT followed the lowest if it came within about 0.6 eV of the hops. Every energy here is DFT's, but which sites a saddle joins, and the stability of each point in other directions, rest on that corrected potential.", "left_out": "The energies have no zero-point or thermal part, and no spin–orbit coupling. The cell is neutral, and the surface has no defects but those named."}, "known_errors": ["Against 5 measured barriers along steps, r²SCAN+rVV10's median error is 35% (0.27 eV), and against 10 measured Ehrlich–Schwoebel barriers it is 0.15 eV (120% of their mean size), with 0.68 eV the worst. PBEsol's are 39% and 136%, and RPBE's 30% and 98%. Always guessing the median measured value would err by 18% and 0.05 eV (44%), so both miss our marks. It was noticed afterwards that one measured descent probably counts from a trap at the step's brink. Counted so, r²SCAN+rVV10's median error falls to 0.10 eV (85%), which still misses. Real steps have kinks, at which descent can be easier. On flat faces, mostly of metals, r²SCAN+rVV10's barriers have a median error of 26% against 87 measurements, which misses our mark of 20%.", "Against 26 measured adsorption energies of metal atoms, nearly all on metals, r²SCAN+rVV10's median error is 26% (0.53 eV; always guessing the measured median gives 15%), and it binds too strongly in 21. That misses our mark of 10%.", "A harder search from other starts, begun on another potential, was made for 7 random cases of this sort (1 slower one had not ended, and may do worse). It changed none of 27 barriers by over 0.03 eV, and 1 more had a value in only one of the searches. Rearranged structures are only met by chance, and it met one over 0.1 eV below the usual search's lowest in none of those cases.", "In 4 random cases at steps, one more layer with a finer k-mesh and more vacuum changed barriers by a mean of 0.02 eV (4% of their mean size) and at most 0.05 eV, and adsorption energies by a mean of 0.01 eV (1% or less of their mean size) and at most 0.01 eV. It changed one case's Ehrlich–Schwoebel barriers by more, from +0.09 to -0.06 eV by a hop, and from -0.07 to -0.16 by exchange. Wider terraces weren't tried. "], "meanings": "An adsorption energy is from the clean slab and the free atom, and is negative where the atom binds. The terrace's hop runs along the step, between the first and second rows behind the edge's own, though here its highest saddle lies between the second and the third in PBEsol and RPBE. A barrier for descending counts from the lowest site at the brink, or from the terrace's if the brink has none. An Ehrlich–Schwoebel barrier is the descent's saddle less that of the terrace's hop. In an exchange the adatom takes the place of an atom of the edge, and pushes it out to the step's foot. Exchange on the terrace and along the foot isn't covered, though on some (100) faces it is the terrace's easier move.", "doubts": ["Some of these results are doubtful; see the notes after them."], "energies_eV": {"barrier for hopping along the step's foot": {"PBEsol": 0.752, "r²SCAN+rVV10": 1.015, "RPBE": 0.694}, "barrier for descending by a hop": {"PBEsol": 0.005, "r²SCAN+rVV10": 0.0, "RPBE": 0.012}, "barrier for descending by exchange": {"PBEsol": 0.005, "r²SCAN+rVV10": 0.0, "RPBE": 0.012}, "energy at the step's foot, from the terrace": {"PBEsol": -1.246, "RPBE": -1.112}, "adsorption energy at the step's foot": {"PBEsol": -4.154, "r²SCAN+rVV10": -4.206, "RPBE": -3.501}, "adsorption energy in the rearranged structure": {"PBEsol": -4.245}}, "not_found": ["r²SCAN+rVV10 has no barrier for hopping on the terrace, as its search found no stable site or no path for that."], "agreement_between_methods": ["The barrier for hopping along the step's foot spans 0.321 eV among these 3 methods, or 39% of their mean size.", "The adsorption energy at the step's foot spans 0.705 eV among these 3 methods, or 18% of their mean size.", "Of descent by a hop and descent by exchange, the two lie within 0.02 eV in PBEsol, r²SCAN+rVV10 and RPBE.", "They agree on the sign of each energy that more than one of them gives."], "rates_per_second": {"about": "At 25, 100, 250 and 400 °C, for crossing one copy of that saddle from the site that its barrier counts from, by transition-state theory with no tunnelling or recrossing. Every method takes PBEsol's prefactors, which treat the adatom alone, on a held slab, as a quantum harmonic oscillator. The prefactors haven't been checked against measurements, and an error of 0.1 eV in a barrier changes a rate 49-fold at 25 °C and 5.6-fold at 400 °C.", "hopping on the terrace": {"prefactor": "4.8e12, 4.7e12, 4.7e12, 4.7e12 (from vibrations of 4.3, 4.6 and 6.5 THz at the site, and 4.2 and 6.5 THz across the saddle)", "PBEsol": "1.9e9, 9.1e9, 5.4e10, 1.5e11", "RPBE": "1.2e9, 6.3e9, 4.2e10, 1.2e11", "fastest_over_slowest": "1.6, 1.5, 1.3, 1.2"}, "hopping along the step's foot": {"prefactor": "7.0e12, 6.9e12, 6.7e12, 6.7e12 (from vibrations of 4.8, 6.4 and 7.5 THz at the site, and 5.4 and 6.5 THz across the saddle)", "PBEsol": "1.4e0, 4.8e2, 3.8e5, 1.6e7", "r²SCAN+rVV10": "4.9e-5, 1.3e-1, 1.1e3, 1.7e5", "RPBE": "1.3e1, 2.9e3, 1.4e6, 4.3e7", "fastest_over_slowest": "2.7e5, 2.2e4, 1.2e3, 2.5e2"}, "descending by a hop": {"prefactor": "3.3e12, 3.3e12, 3.3e12, 3.3e12 (from vibrations of 2.9, 5.6 and 7.2 THz at the site, and 4.7 and 7.5 THz across the saddle)", "note": "The barrier is under 3 kT from 25 °C in PBEsol, r²SCAN+rVV10 and RPBE. The motion is then no longer by separate hops, and the rate is only a scale.", "PBEsol": "2.8e12, 2.8e12, 3.0e12, 3.0e12", "r²SCAN+rVV10": "3.3e12, 3.3e12, 3.3e12, 3.3e12", "RPBE": "2.1e12, 2.3e12, 2.5e12, 2.7e12", "fastest_over_slowest": "1.6, 1.5, 1.3, 1.2"}, "descending by exchange": {"prefactor": "3.3e12, 3.3e12, 3.3e12, 3.3e12 (from vibrations of 2.9, 5.6 and 7.2 THz at the site, and 4.7 and 7.5 THz across the saddle)", "note": "The barrier is under 3 kT from 25 °C in PBEsol, r²SCAN+rVV10 and RPBE. The motion is then no longer by separate hops, and the rate is only a scale.", "PBEsol": "2.8e12, 2.8e12, 3.0e12, 3.0e12", "r²SCAN+rVV10": "3.3e12, 3.3e12, 3.3e12, 3.3e12", "RPBE": "2.1e12, 2.3e12, 2.5e12, 2.7e12", "fastest_over_slowest": "1.6, 1.5, 1.3, 1.2"}}, "sites_and_saddles_in_PBEsol": {"terrace site": {"nearest_neighbours_A": "2 Al at 2.64, 1 Al at 2.78, 1 Al at 2.80", "distance_beyond_the_edge's_row_A": -4.91, "height_over_the_edge's_row_A": 2.16, "most_displaced_atom_of_the_slab": "Al, by 0.25 Å", "adatom's_Bader_charge_e": 0.08, "adatom's_Hirshfeld_moment_muB": 0.0, "change_in_the_work_function_eV": 0.02, "atoms_around_the_adatom_A": "Al 0.00 0.00 0.00; Al -1.61 -0.58 -2.01; Al 1.50 -0.66 -2.08; Al -0.10 1.72 -2.18; Al -0.05 -2.65 -0.89; Al 2.79 -2.77 -1.10; Al -2.88 1.79 -2.36; Al 2.89 1.75 -2.41"}, "saddle on the terrace": {"nearest_neighbours_A": "1 Al at 2.61, 1 Al at 2.64, 1 Al at 2.92, 1 Al at 3.07", "distance_beyond_the_edge's_row_A": 5.6, "height_over_the_edge's_row_A": -0.17, "most_displaced_atom_of_the_slab": "Al, by 0.25 Å", "adatom's_Bader_charge_e": 0.13, "adatom's_Hirshfeld_moment_muB": 0.0, "change_in_the_work_function_eV": 0.0, "adatom's_rough_share_of_the_motion_along_the_path": 0.81, "atoms_around_the_adatom_A": "Al 0.00 0.00 0.00; Al 0.58 0.83 -2.41; Al -0.94 -1.65 -1.83; Al 1.95 -1.48 -1.59; Al -2.19 0.76 -2.02; Al -0.80 3.23 -1.73; Al 0.60 -3.75 -0.90"}, "site at the brink": {"energy_over_the_terrace_site_eV": 0.105, "nearest_neighbours_A": "2 Al at 2.60, 1 W at 2.69", "distance_beyond_the_edge's_row_A": -1.95, "height_over_the_edge's_row_A": 1.93, "most_displaced_atom_of_the_slab": "W, by 0.75 Å", "adatom's_Bader_charge_e": 0.41, "adatom's_Hirshfeld_moment_muB": 0.0, "change_in_the_work_function_eV": -0.02, "atoms_around_the_adatom_A": "Al 0.00 0.00 0.00; Al -1.76 -0.18 -1.91; Al 1.76 -0.18 -1.91; W 0.00 -2.05 -1.74; Al 0.00 2.11 -1.98; Al 0.00 -0.22 -4.02; Al 2.80 -2.73 -1.36; Al -2.80 -2.73 -1.36"}, "saddle of the descent by a hop": {"energy_over_the_terrace_site_eV": 0.111, "nearest_neighbours_A": "1 W at 2.62, 2 Al at 2.64", "distance_beyond_the_edge's_row_A": -1.69, "height_over_the_edge's_row_A": 2.0, "most_displaced_atom_of_the_slab": "W, by 0.73 Å", "adatom's_Bader_charge_e": 0.48, "adatom's_Hirshfeld_moment_muB": 0.0, "change_in_the_work_function_eV": -0.02, "adatom's_rough_share_of_the_motion_along_the_path": 0.78, "atoms_around_the_adatom_A": "Al 0.00 0.00 0.00; W 0.00 -1.85 -1.86; Al 1.71 0.07 -2.01; Al -1.71 0.07 -2.01; Al 0.00 2.34 -2.13; Al -2.80 -2.48 -1.48; Al 2.80 -2.48 -1.48; Al 0.00 0.03 -4.16"}, "site at the step's foot": {"energy_over_the_terrace_site_eV": -1.246, "nearest_neighbours_A": "1 W at 2.63, 1 Al at 2.63", "distance_beyond_the_edge's_row_A": 2.55, "height_over_the_edge's_row_A": 0.01, "most_displaced_atom_of_the_slab": "Al, by 0.86 Å", "adatom's_Bader_charge_e": 0.3, "adatom's_Hirshfeld_moment_muB": 0.0, "change_in_the_work_function_eV": 0.02, "atoms_around_the_adatom_A": "Al 0.00 0.00 0.00; W -1.33 2.15 -0.71; Al -1.38 -0.04 -2.24; Al 1.74 2.07 -0.41; Al 1.62 -0.16 -2.26; Al 0.14 -2.38 -1.47; Al 0.16 2.30 -2.78; Al -2.67 -2.49 -1.75"}, "saddle along the step's foot": {"energy_over_the_terrace_site_eV": -0.493, "nearest_neighbours_A": "1 Al at 2.61, 1 Al at 2.74, 1 Al at 2.76, 1 Al at 2.92, 1 Al at 2.98", "distance_beyond_the_edge's_row_A": 2.95, "height_over_the_edge's_row_A": -0.05, "most_displaced_atom_of_the_slab": "Al, by 0.30 Å", "adatom's_Bader_charge_e": 0.03, "adatom's_Hirshfeld_moment_muB": 0.0, "change_in_the_work_function_eV": -0.01, "adatom's_rough_share_of_the_motion_along_the_path": 0.68, "atoms_around_the_adatom_A": "Al 0.00 0.00 0.00; Al 0.32 0.35 -2.57; Al -1.17 -1.85 -1.66; Al 0.34 2.69 -0.51; Al 1.68 -1.80 -1.56; Al -2.57 0.60 -1.40; Al 3.04 0.64 -1.30; Al -1.08 2.65 -2.89"}, "rearranged structure": {"energy_over_the_terrace_site_eV": -1.337, "nearest_neighbours_A": "1 Al at 2.52, 1 W at 2.53", "distance_beyond_the_edge's_row_A": 0.55, "height_over_the_edge's_row_A": 0.52, "most_displaced_atom_of_the_slab": "Al, by 1.48 Å, with its neighbours 1 Al at 2.52, 1 W at 2.52 Å", "adatom's_Hirshfeld_moment_muB": 0.0, "change_in_the_work_function_eV": -0.13, "atoms_around_the_adatom_A": "Al 0.00 0.00 0.00; Al -2.52 0.01 0.01; W 1.97 1.07 -1.16; Al 1.68 -1.68 -1.54; Al 0.11 0.36 -2.85; Al 0.10 2.79 -0.80; Al -1.26 -1.90 -2.06; Al -2.62 0.36 -2.84; Al -2.62 2.79 -0.80"}}, "clean_surface": {"work_function_eV": {"PBEsol": 4.24, "r²SCAN+rVV10": 4.22, "RPBE": 4.08}, "largest_Hirshfeld_moment_of_an_atom_muB": {"PBEsol": 0.0, "r²SCAN+rVV10": 0.54, "RPBE": 0.0}}, "free_atom": {"moment_muB": {"PBEsol": 1.0, "r²SCAN+rVV10": 1.0, "RPBE": 1.0}}, "notes_on_the_results": {"doubts": ["The search in r²SCAN+rVV10 ended with a site or path that DFT hadn't converged and that might change a barrier.", "The search met a structure in which the atom has gone beneath the surface, or displaced or reacted with its atoms, and which is 0.09 eV lower in PBEsol. So any barriers are those of a metastable adatom, and the barrier to that structure, which wasn't calculated, may be lower.", "At the site at the brink an atom far from the adatom has moved by 0.8 Å, so its energy probably depends on the cell's size.", "At the saddle of the descent by a hop an atom far from the adatom has moved by 0.7 Å, so its energy probably depends on the cell's size.", "At the site at the step's foot an atom far from the adatom has moved by 0.6 Å, so its energy probably depends on the cell's size.", "At the rearranged structure an atom far from the adatom has moved by 0.8 Å, so its energy probably depends on the cell's size.", "The clean slab is magnetic in r²SCAN+rVV10 (up to 0.54 μB on an atom), but not in PBEsol and RPBE. That magnetism may be an error of the functional, which its values then carry."]}, "run_times": ["r²SCAN+rVV10 relaxation of a bulk metal in the DFT code (1 atoms): 7 s on 8 vCPUs (AMD EPYC).", "r²SCAN+rVV10 relaxation of a clean slab (80 atoms): 374 s on 16 vCPUs (AMD EPYC).", "PBEsol relaxation of a bulk metal in the DFT code (1 atoms): 5 s on 8 vCPUs (AMD EPYC).", "PBEsol relaxation of a clean slab, 2 runs (80 atoms): 147 to 289 s each on 16 vCPUs (Intel Xeon).", "search for sites and paths on the learned potential PET-MAD-S v1.6.0 (81 atoms): 2,198 s on 8 vCPUs (Intel Xeon).", "PBEsol single points that steer the search in the DFT code, 10 runs (81 atoms): 41 to 106 s each on 16 vCPUs (AMD EPYC, AMD EPYC 9755, Intel Xeon, Intel Xeon 6975P-C, Intel Xeon Platinum 8488C).", "search for sites and paths on the learned potential PET-OMAD-S v1.0.0, corrected to the DFT points so far, 5 runs (81 atoms): 470 to 779 s each on 16 vCPUs (AMD EPYC, Intel Xeon).", "PBEsol points that settle a minimum, and its search for lower states, in the DFT code, 5 runs (81 atoms): 76 to 163 s each on 16 vCPUs (AMD EPYC, Intel Xeon).", "PBEsol points that settle a saddle, and its search for lower states, in the DFT code, 6 runs (81 atoms): 109 to 256 s each on 16 vCPUs (AMD EPYC, Intel Xeon).", "PBEsol single point of a clean slab, with the search for lower states, in the DFT code (80 atoms): 97 s on 16 vCPUs (AMD EPYC).", "PBEsol states of a free atom in the DFT code (1 atoms): 65 s on 8 vCPUs (AMD EPYC).", "PBEsol single points for the adatom's vibrations in the DFT code, 6 runs (81 atoms): 72 to 106 s each on 16 vCPUs (AMD EPYC 9755, Intel Xeon, Intel Xeon 6975P-C).", "r²SCAN+rVV10 single point of a clean slab, with the search for lower states, in the DFT code (80 atoms): 768 s on 16 vCPUs (AMD EPYC 9755).", "r²SCAN+rVV10 states of a free atom in the DFT code (1 atoms): 222 s on 8 vCPUs (AMD EPYC).", "r²SCAN+rVV10 points that settle a minimum, and its search for lower states, in the DFT code, 3 runs (81 atoms): 787 to 1,990 s each on 16 vCPUs (Intel Xeon).", "r²SCAN+rVV10 points that settle a saddle, and its search for lower states, in the DFT code, 7 runs (81 atoms): 321 to 1,800 s each on 16 vCPUs (AMD EPYC, Intel Xeon).", "search for sites and paths on the learned potential PET-OMAD-S v1.0.0, corrected to the DFT points so far, 4 runs (81 atoms): 276 to 954 s each on 8 vCPUs (AMD EPYC, Intel Xeon).", "r²SCAN+rVV10 single points that steer the search in the DFT code, 5 runs (81 atoms): 84 to 398 s each on 16 vCPUs (AMD EPYC, AMD EPYC 9755, Intel Xeon).", "RPBE relaxation of a bulk metal in the DFT code (1 atoms): 6 s on 8 vCPUs (AMD EPYC).", "RPBE relaxation of a clean slab, 2 runs (80 atoms): 164 to 357 s each on 16 vCPUs (AMD EPYC 9755, Intel Xeon 6975P-C).", "RPBE single point of a clean slab, with the search for lower states, in the DFT code (80 atoms): 227 s on 16 vCPUs (AMD EPYC 9755).", "RPBE states of a free atom in the DFT code (1 atoms): 41 s on 8 vCPUs (AMD EPYC).", "RPBE points that settle a minimum, and its search for lower states, in the DFT code, 3 runs (81 atoms): 146 to 267 s each on 16 vCPUs (Intel Xeon).", "RPBE points that settle a saddle, and its search for lower states, in the DFT code, 5 runs (81 atoms): 105 to 277 s each on 16 vCPUs (AMD EPYC, Intel Xeon)."]}